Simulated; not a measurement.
{"title": "Diffusion of Be through orthorhombic MoN, by Mo vacancies", "series": ["Be in conducting nitrides, on a metal's site", "Guests in orthorhombic MoN, on the Mo site"], "method": "Plane-wave PAW DFT in our DFT code, in a neutral periodic cell of the ideal crystal, of fixed size, at 0 K, with no zero-point energy or spin–orbit coupling. The learned potential PET-OMat-S 1.0 proposed starting structures, and gives none of the values. r²SCAN relaxed them with quicker settings: a 2×2×2 k-mesh, a smearing of 0.2 eV, coarser grids, larger cores for a host's late metals, and plane waves that fade out around 390 eV. r²SCAN's energies are single points at those structures, on a 7×7×6 mesh (interpolated from a coarser one) with that cutoff at 510 eV and a search for lower electronic and magnetic states, and are extrapolated from a smearing of 0.1 eV to none. PBEsol, RPBE and optB86b-vdW gave single points on the coarse mesh, with spin only where r²SCAN has moments and with those structures stretched to each one's own lattice, and take r²SCAN's correction for the mesh.", "search": "The potential found 29 forms and tried 156 paths between them. r²SCAN then made 24 relaxations, screened the saddles that could matter by single points, and made 20 climbing-image elastic bands, from bent starts. No saddle's vibrations were calculated. The search allows one vacancy, within 4.8 Å of the guest, and at most one host atom on a wrong site, so it leaves out clusters of vacancies. This is diffusion through the perfect lattice, while in a real film grain boundaries are often much faster.", "definitions": "The migration barrier is the highest saddle of the lowest path found on which the guest can travel without end, over the defect's lowest form. The pair has to travel as a whole, so the vacancy must also get round the guest, or leave it and come back. A binding energy is positive where the two attract. The activation energies are the highest saddle over the lone guest on its site, with and without the cost of making the vacancy, and hold at low temperature while few guests are paired. But where a vacancy costs less than the binding energy, most guests on these sites are paired in equilibrium, so the one with equilibrium vacancies counts from the pair, and equals the migration barrier. Clusters aren't allowed for. A guest that prefers another sort of site has to pay that difference too. A removed host atom goes to a reservoir at either of two limits. Each is where the host meets that pure element (body-centred cubic Mo; N₂ gas) or, if that comes first, where the other element's vacancies cost nothing. Each method has its own limits, which are named as in r²SCAN. These are outer bounds, which ignore antisites, the host's other compounds and any that the guest would form. A relaxation volume is by how much the defect would swell the crystal at a fixed shape (which the bulk modulus also assumes), and directions are on the conventional cell's three axes.", "known_errors": "Against measurements, the main method's activation energies with equilibrium vacancies, taken at a pure element's chemical potential or midway between the two and not at these records' narrower limits, were 51% off on average (2.25 eV, and at worst 101% too high, for Mo in MoSi₂) for 10 cases in TiC, ZrC, NbC, NiAl, MoSi₂, TiSi₂, CoSi₂ and TiN, and 9 were too high. That misses our mark for the values. The other functionals erred alike. The cell's size and the search's limits explain a part. The rest, which wasn't tested, is probably that real samples are off stoichiometry, and diffuse by clusters of defects or along boundaries. So diffusion in a real film may be many decades faster. The barrier wasn't checked apart from the other terms. In tests, a final mesh 1.6 times as dense moved 9 barriers by 0.01 eV on average (0.4% of their size, and 0.03 eV at most), and 21 vacancies' formation energies by 0.03 eV on average (1.4% of their size, and 0.13 eV at most). Cells of twice the size moved 14 barriers by 0.09 eV on average (3.0% of their size, and 0.39 eV at most), and 12 vacancies' formation energies by 0.07 eV on average (2.3% of their size, and 0.29 eV at most). VASP in our DFT code's place moved 7 barriers by 0.01 eV on average (0.3% of their size, and 0.02 eV at most), and 4 vacancies' formation energies by 0.01 eV on average (0.3% of their size, and 0.02 eV at most). The search can miss a lower path or form. Of 53 routes that a test searched again, twice as hard and with other potentials, 4 ended with a saddle or a resting form over 0.1 eV lower, and 2 with one that much higher, by up to 23% of the barrier. Binding energies are less sure in proportion. The denser mesh moved 7 of them by 0.03 eV on average (9% of their size, and 0.06 eV at most), and the larger cells moved 10 by 0.04 eV (10%, and 0.14 eV at most).", "doubts": ["Some of these results are doubtful; see the notes after them."], "host": {"name": "orthorhombic MoN", "structure": "MnP type, a distortion of the NiAs stacking, as a model of the hexagonal δ phase, which is unstable at 0 K in r²SCAN", "space_group": "Pnma (62)", "r²SCAN lattice constants, Å": [5.619, 2.854, 5.016], "r²SCAN bulk modulus, GPa": 355, "supercell": "96 sites, at least 10.24 Å from their images", "formation energy, eV per atom": {"r²SCAN": -0.51, "PBEsol": -0.61, "RPBE": -0.22, "optB86b-vdW": -0.59}, "r²SCAN mean Bader charges, e": {"Mo": 1.48, "N": -1.48}, "r²SCAN chemical potentials, in eV from the pure elements'": {"Mo-rich": {"Mo": 0.0, "N": -1.03}, "N-rich": {"Mo": -1.03, "N": 0.0}}}, "values": {"migration barrier, eV": {"r²SCAN": 3.07, "PBEsol": 3.26, "RPBE": 2.92, "optB86b-vdW": 3.17}, "vacancy's formation energy, eV": {"against pure Mo": {"r²SCAN": 1.04, "PBEsol": 1.07, "RPBE": 0.53, "optB86b-vdW": 1.07}, "Mo-rich": {"r²SCAN": 1.04, "PBEsol": 1.07, "RPBE": 0.53, "optB86b-vdW": 1.07}, "N-rich": {"r²SCAN": 0.01, "PBEsol": 0.0, "RPBE": 0.09, "optB86b-vdW": 0.0}}, "activation energy with equilibrium vacancies, eV": {"Mo-rich": {"r²SCAN": 3.07, "PBEsol": 3.31, "RPBE": 2.92, "optB86b-vdW": 3.17}, "N-rich": {"r²SCAN": 3.07, "PBEsol": 3.26, "RPBE": 2.92, "optB86b-vdW": 3.17}}, "binding energy of the lowest pair, eV": {"r²SCAN": 1.17, "PBEsol": 1.03, "RPBE": 1.06, "optB86b-vdW": 1.1}, "activation energy at a fixed concentration of vacancies, eV": {"r²SCAN": 1.9, "PBEsol": 2.24, "RPBE": 1.86, "optB86b-vdW": 2.08}, "the path's highest hop that moves the guest": {"in which": "the guest moves 2.72 Å and an atom of Mo moves 1.82 Å", "its top over the lowest pair, eV": {"r²SCAN": 3.07, "PBEsol": 3.26, "RPBE": 2.92, "optB86b-vdW": 3.17}}, "directions": "That barrier is for travel along [0 1 0] or any equivalent. A vacancy that goes further than 4.8 Å from the guest wasn't tried, and might open more directions at that barrier.", "migration barrier in all three dimensions (an upper bound), eV": {"r²SCAN": 3.45, "PBEsol": 3.51, "RPBE": 3.2, "optB86b-vdW": 3.45}, "agreement": "r²SCAN, PBEsol, RPBE and optB86b-vdW put the migration barrier from 2.92 to 3.26 eV, a spread of 11% of r²SCAN's value."}, "rates": {"about": "Each is log₁₀ of a rate in s⁻¹, as ν exp(−E/kT) with that functional's energy. ν is 5.4 THz, the frequency in a sine-shaped well of the limiting hop's r²SCAN height, length and mass. That leaves out the entropy and the number of equivalent hops, which can add two or more decades, and an error of 0.1 eV is 0.75 decades at 400 °C.", "one pair's passages over the highest saddle": {"100 °C": {"r²SCAN": -28.7, "PBEsol": -31.3, "RPBE": -26.7, "optB86b-vdW": -30.1}, "400 °C": {"r²SCAN": -10.3, "PBEsol": -11.7, "RPBE": -9.1, "optB86b-vdW": -11.0}, "800 °C": {"r²SCAN": -1.7, "PBEsol": -2.6, "RPBE": -1.0, "optB86b-vdW": -2.2}}}, "the lowest form, in r²SCAN": {"form": "The guest lies off the sites, 1.4 Å from the nearest. Empty sites: Mo (1.4 Å from the guest), Mo (1.4 Å from the guest).", "guest's nearest atoms' distances, Å": {"N": [1.65, 1.65, 1.66]}, "guest's Bader charge, e": 1.73, "guest's Bader volume, Å³": 1.7, "guest's moment, μB": 0.0, "relaxation volume, Å³": -7.9, "atoms around the guest (x y z from it, Å)": "N -0.02 -1.41 0.85; N -0.02 1.41 0.85; N 0.01 0.00 -1.66; Mo -1.40 1.52 -2.34; Mo -1.40 -1.53 -2.34; Mo -1.40 2.85 -0.10; Mo -1.40 -2.85 -0.10; Mo 1.45 1.50 2.40; Mo 1.45 -1.50 2.40; Mo 1.43 2.85 0.16; Mo 1.43 -2.85 0.16; N -2.72 0.00 1.68; N 2.77 1.45 -0.79; N 2.78 -1.45 -0.79; Mo -1.37 -1.35 2.62; Mo -1.37 1.35 2.62; Mo 1.43 -1.44 -2.57; Mo 1.43 1.43 -2.58; N 0.13 2.86 -1.60; N 0.13 -2.87 -1.60; N -2.88 1.44 -0.83; N -2.88 -1.44 -0.83"}, "the highest saddle, in r²SCAN": {"on a hop in which": "the guest moves 2.72 Å and an atom of Mo moves 1.82 Å", "guest's nearest atoms' distances, Å": {"N": [1.75, 1.77, 1.77]}, "guest's Bader charge, e": 1.69, "guest's Bader volume, Å³": 1.8, "guest's moment, μB": 0.0, "relaxation volume, Å³": -6.2, "atoms around the guest (x y z from it, Å)": "N 1.06 0.82 -1.12; N 1.06 -0.47 1.33; N -1.44 0.90 0.49; Mo -0.08 -1.13 -2.19; N -1.51 -1.95 0.53; Mo -0.23 2.49 -0.51; Mo -0.22 0.99 2.37; Mo 2.58 -0.44 -0.18; N 1.37 -1.99 -1.16; N -1.85 -0.43 -1.98; N 1.10 2.35 1.30; Mo -2.93 -0.56 -0.19; Mo -0.22 -1.98 2.30; Mo 2.58 2.25 -0.23; Mo 2.59 0.97 2.05; Mo -0.20 -3.43 -0.46"}, "path": {"about": "Energies here are r²SCAN's with the quicker settings, over form A, which is the lowest with the final ones. These hops can be repeated without end, and each round advances the guest by 1.43 Å along [0 1 0] on average.", "forms": {"A": {"energy, eV": 0.0, "form": "The guest lies off the sites, 1.4 Å from the nearest. Empty sites: Mo (1.4 Å from the guest), Mo (1.4 Å from the guest)."}, "B": {"energy, eV": 0.73, "form": "The guest lies off the sites, 0.93 Å from the nearest. Empty sites: Mo (0.9 Å from the guest), Mo (1.8 Å from the guest)."}, "C": {"energy, eV": 2.01, "form": "The guest lies off the sites, 0.95 Å from the nearest. Empty or shared sites: Mo (0.9 Å from the guest), Mo (3.4 Å from the guest), Mo (3.4 Å from the guest). An atom of Mo (2.7 Å from the guest) lies off the sites, 1.91 Å from an atom of N."}}, "hops": [{"from": "B", "to": "C", "in which": "the guest moves 2.72 Å and an atom of Mo moves 1.82 Å", "top, eV": 3.06}, {"from": "C", "to": "B", "in which": "the guest moves 2.72 Å and an atom of Mo moves 1.82 Å", "top, eV": 3.06}, {"from": "B", "to": "B", "in which": "the guest moves 1.2 Å", "top, eV": 0.77}]}, "notes_on_the_results": {"doubts": ["With the quicker settings the perfect supercell distorts by itself, and gains 0.07 eV. Its defects may distort it differently, so their energies are uncertain by about that much.", "The final run for another saddle fell 0.10 eV into another electronic or magnetic state, and the atoms weren't relaxed again."]}, "run_times": ["r²SCAN relaxation of the perfect supercell, in our DFT code (96 atoms): 48 s on 16 vCPUs (AMD EPYC).", "r²SCAN single points at the full cutoff, on the fine mesh with a search for lower electronic states, and on the coarse mesh, in our DFT code, 2 runs (95 to 96 atoms): 509 to 607 s each on 16 vCPUs (AMD EPYC).", "single points in PBEsol, RPBE, optB86b-vdW, in our DFT code, 2 runs (95 to 96 atoms): 63 to 98 s each on 8 vCPUs (AMD EPYC).", "relaxations of a reference crystal or molecule in each functional, in our DFT code, 8 runs (1 to 8 atoms): 6 to 66 s each on 8 vCPUs (AMD EPYC).", "a search for forms and paths with the learned potential PET-OMat-S 1.0, which only proposes structures (95 atoms): 1,287 s on 8 vCPUs (Intel Xeon).", "a stretch of the search for the lowest path, which is many r²SCAN relaxations and elastic bands, in our DFT code (95 atoms): 445 s on one H100.", "r²SCAN single points at the full cutoff, on the fine mesh with a search for lower electronic states, and on the coarse mesh, in our DFT code, 7 runs (95 to 96 atoms): 30 to 65 s each on one H100.", "single points in PBEsol, RPBE, optB86b-vdW, in our DFT code, 2 runs (95 to 96 atoms): 12 to 57 s each on one H100.", "a search for single sites' forms with the learned potential PET-OMat-S 1.0, which only proposes structures, 2 runs (95 to 96 atoms): 71 to 493 s each on 4 vCPUs (AMD EPYC, Intel Xeon).", "r²SCAN relaxations of one site, in our DFT code, 2 runs (95 to 96 atoms): 68 to 349 s each on 8 vCPUs (AMD EPYC, AMD EPYC 9755)."]}